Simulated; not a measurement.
{"molecule": "ZrO(OH)", "what": "How hydroxooxozirconium ionises, takes up an electron and breaks into ions, in the gas", "formula": "HO2Zr", "ligands": {"OH": "hydroxo"}, "about": "Each species is calculated as one molecule in vacuum, in its lowest form found. Molecules are chosen to fill series, and some have never been made.", "series": ["The ions of MO(OH), in the gas", "The ions of Zr(O)X, in the gas", "The ions of ZrO(OH)ₙ, in the gas", "Ions by the loss of O from MO(OH), in the gas", "Ions by the loss of O from Zr(O)X, in the gas", "Ions by the loss of O from ZrO(OH)ₙ, in the gas", "Ions by the loss of OH from MO(OH), in the gas", "Ions by the loss of X from Zr(O)X, in the gas"], "method": {"program": "PySCF 2.15.1, with density fitting. Our own code converges most of its orbitals, by direct minimisation, moves the atoms, and does some of its sums in a faster order.", "structures": "Relaxed in ωB97X-D3(BJ) and def2-TZVP (def2-SVP on C and H past 12 atoms), with core potentials beyond Kr, and with diffuse s and p functions for an anion. Differences of its forces gave the harmonic vibrations. Hirshfeld's charges and spins rest on spherical, spin-restricted Hartree–Fock atoms in their ground configurations, with fractional fillings.", "search": "A neutral's shapes, conformers and spins were searched with the learned potential OrbMol-v2, and then with DFT. Each ion was relaxed in its likely spins, first in def2-SVP, from the neutral's structure, from forms that the potential proposed and, with up to 8 atoms, from stretched and bent ones. It's the lowest form that any start reached, even if its bonds changed. Other isomers weren't searched for, and may lie lower.", "energies": "Differences of single points on those structures, with all electrons and scalar relativity (X2C), in x2c-TZVPPall with diffuse s, p and d functions (on H, x2c-TZVPall with a diffuse s). Each electronic state is the lowest found in ωB97X-D3(BJ), and the other methods start from it. Open shells are unrestricted, and so is a singlet where that was found to lower it. The main method is ωB97M-V, whose VV10 term is added after convergence, and B2GP-PLYP is a double hybrid. Each species has the spin that is lowest in ωB97M-V, unless all three other functionals put another lower. PBE0, and r²SCAN more so, tend to spread a hole or an extra electron too widely, which makes such ions too stable. An anion counts only if it holds its electron, in ωB97M-V and at its own structure, since the energy of one that doesn't depends on the basis.", "CCSD(T)": "On BHandHLYP's determinant of the same state, in x2c-QZVPPall with diffuse s to f functions (on H, x2c-TZVPPall with diffuse s and p). The empty orbitals are cut to the natural ones with fillings over about 10⁻⁴, and MP2 adds the rest. The valence is correlated, with the outer core of groups 1 to 12 and the filled d shell of groups 13 and 14. It isn't extrapolated to a complete basis.", "shared_terms": "Every method's value includes the same spin–orbit shift, from two-component X2C with Boettger's screening, in a split-valence basis, with 30% exact and 70% non-collinear Slater exchange, whose spin part is scaled where a transition metal's spin would otherwise change. In tests that scaling itself lowered a state by up to 0.14 eV (2% of an ionisation energy), and which states had it isn't recorded. The shift can also miss much of a degenerate level's lowering, which matters most in small radicals of heavy metals. Adiabatic values and thresholds are for 0 K, with the same unscaled zero-point energies. Vertical ones have none. An affinity is positive where the anion lies below the neutral.", "neutrals_whose_search_was_refined_in_PBE0-D3(BJ)_in_dft": ["Zr(OH)", "OH"]}, "checks_against_measurements": ["On 24 measured vertical ionisation energies of transition metals' compounds (d⁰ and d¹⁰ halides and oxides, metallocenes and two carbonyls), ωB97M-V is off by a mean of 0.22 eV (2.3%), which passes the limit of 5% that was set beforehand, as do its trends. It had no case like this one, so this counts as unchecked.", "On 23 measured adiabatic ionisation energies of transition metals' compounds (small oxides, carbonyls, Cp compounds and three monofluorides), ωB97M-V is off by a mean of 0.22 eV (2.9%), which passes the limit of 5% that was set beforehand, as do its trends. It had no case like this one, so this counts as unchecked.", "On 36 measured adiabatic electron affinities of transition metals' compounds (mostly oxides and carbonyls, with only two halides), ωB97M-V is off by a mean of 0.20 eV (9.8%), which passes the limit of 12% that was set beforehand, as do its trends. It had no case like this one, so this counts as unchecked.", "On 14 measured vertical detachment energies (two thirds of them of metal halides' closed-shell anions), ωB97M-V is off by a mean of 0.13 eV (2.7%), but that is too few to judge. It gave no value for 1 more. Its mean signed error is -2.0%, and its largest is 0.22 eV. Its differences between related molecules are 17% off, and 5 of the 5 that are clearly not zero have the right sign. The other methods' mean errors are PBE0-D3(BJ) 11.1% on 14, r²SCAN-D4 15.0% on 14, B2GP-PLYP-D3(BJ) 5.4% on 14, CCSD(T) 1.2% on 14.", "On 16 measured thresholds of dissociative ionisation (of halomethanes, three hydrides and three carbonyls), ωB97M-V is off by a mean of 0.25 eV (2.1%), which passes the limit of 3% that was set beforehand, as do its trends. It had no case like this one, so this counts as unchecked.", "Vertical affinities and the other thresholds have no check of their own."], "check_of_the_search": "120 of these molecules, of up to 25 atoms, were drawn at random and calculated again from other starts, with twice the search. Of 63 main-group ones, 59 kept their ionisation energies and adiabatic affinity within 0.05 eV (about 0.5% of an ionisation energy), and in 1 a value changed by over 0.2 eV or only one search found the ion. Of 57 with a transition metal, 54 kept their ionisation energies and adiabatic affinity within 0.05 eV (about 0.5% of an ionisation energy), and in none a value changed by over 0.2 eV or only one search found the ion.", "check_in_a_second_code": "Psi4 1.11 repeated ωB97M-V's single points for 56 small molecules drawn at random, from its own first guess and with no search for the electronic state. Of 99 adiabatic ionisation energies and affinities, 88 agree within 0.02 eV (about 0.2% of an ionisation energy, or 1% of an affinity), and 9 differ by over 0.1 eV. In 8 of those Psi4's total energies are the higher, as they would be if it stopped in a higher state. The median difference is 0.3 meV. ", "doubts": ["Some of these results are doubtful; see the notes after them."], "ionisation": {"vertical_ionisation_energy": {"eV": {"ωB97M-V": 6.7, "PBE0-D3(BJ)": 6.8, "r²SCAN-D4": 6.75, "B2GP-PLYP-D3(BJ)": 6.69, "CCSD(T)": 6.72}, "agreement": "They agree on its sign, and span 0.11 eV (2% of ωB97M-V's).", "of_which_eV": {"spin–orbit": 0.0}}, "adiabatic_ionisation_energy": {"eV": {"ωB97M-V": 6.61, "PBE0-D3(BJ)": 6.71, "r²SCAN-D4": 6.7, "B2GP-PLYP-D3(BJ)": 6.67, "CCSD(T)": 6.69}, "agreement": "They agree on its sign, and span 0.10 eV (2% of ωB97M-V's).", "of_which_eV": {"zero-point": 0.02, "spin–orbit": 0.0}}, "the_ion's_relaxation_from_the_neutral's_structure_in_ωB97M-V_eV": -0.11, "the_orbital_that_is_emptied_in_ωB97M-V": {"percent_on": {"Zr 5s": 63, "Zr 4d": 26, "beyond the free atoms' filled and partly filled shells": 8}, "rms_radius_Å": 1.9, "without_that_electron_it_is_a": "singlet"}}, "attachment": {"vertical_electron_affinity": {"eV": {"ωB97M-V": 1.16, "PBE0-D3(BJ)": 1.03, "r²SCAN-D4": 0.89, "B2GP-PLYP-D3(BJ)": 1.11, "CCSD(T)": 1.36}, "agreement": "They agree on its sign, and span 0.47 eV (41% of ωB97M-V's).", "of_which_eV": {"spin–orbit": 0.0}}, "adiabatic_electron_affinity": {"eV": {"ωB97M-V": 1.22, "PBE0-D3(BJ)": 1.08, "r²SCAN-D4": 0.96, "B2GP-PLYP-D3(BJ)": 1.19, "CCSD(T)": 1.45}, "agreement": "They agree on its sign, and span 0.49 eV (40% of ωB97M-V's).", "of_which_eV": {"zero-point": 0.02, "spin–orbit": 0.0}}, "anion's_vertical_detachment_energy": {"eV": {"ωB97M-V": 1.26, "PBE0-D3(BJ)": 1.12, "r²SCAN-D4": 0.97, "B2GP-PLYP-D3(BJ)": 1.2, "CCSD(T)": 1.46}, "agreement": "They agree on its sign, and span 0.49 eV (39% of ωB97M-V's).", "of_which_eV": {"spin–orbit": 0.0}}, "the_ion's_relaxation_from_the_neutral's_structure_in_ωB97M-V_eV": -0.04, "the_extra_electron's_orbital_in_the_relaxed_anion_in_ωB97M-V": {"percent_on": {"Zr 5s": 70, "Zr 4d": 16, "beyond the free atoms' filled and partly filled shells": 12}, "rms_radius_Å": 2.4, "without_that_electron_it_is_a": "doublet"}}, "breaking": {"a_threshold_is": "The least energy that an electron has to bring, for two parts at rest in their lowest forms. An ion can appear later than that, since no barrier or rate of breaking is calculated, and attachment happens only at the molecule's resonances, which aren't calculated either. A negative threshold means that the step gives out energy. To break a bond into neutrals or an ion pair, an electron usually has to excite the molecule first, which can take several eV more than the energy given. Only the breaks that are listed were calculated, and another, such as one within a ligand or the loss of H2 or HX, may need less.", "breaks": [{"parts": [{"species": "Zr(OH)", "name": "hydroxozirconium", "spins": {"Zr(OH)": "doublet", "Zr(OH)⁺": "triplet", "Zr(OH)⁻": "triplet"}, "in_ωB97M-V_eV": {"adiabatic ionisation energy": 6.21, "adiabatic electron affinity": 0.44}}, {"species": "O", "name": "oxygen atom", "spins": {"O": "triplet", "O⁺": "quartet", "O⁻": "doublet"}, "in_ωB97M-V_eV": {"adiabatic ionisation energy": 13.79, "adiabatic electron affinity": 1.47}}], "thresholds": [{"bond dissociation energy at 0 K": "ZrO(OH) → Zr(OH) + O", "eV": {"ωB97M-V": 7.52, "PBE0-D3(BJ)": 7.73, "r²SCAN-D4": 7.94, "B2GP-PLYP-D3(BJ)": 7.85, "CCSD(T)": 7.65}, "agreement": "They agree on its sign, and span 0.42 eV (6% of ωB97M-V's).", "of_which_eV": {"zero-point": -0.09, "spin–orbit": -0.04}}, {"dissociative ionisation": "e⁻ + ZrO(OH) → Zr(OH)⁺ + O + 2 e⁻", "eV": {"ωB97M-V": 13.73, "PBE0-D3(BJ)": 13.72, "r²SCAN-D4": 13.94, "B2GP-PLYP-D3(BJ)": 13.97, "CCSD(T)": 14.0}, "agreement": "They agree on its sign, and span 0.28 eV (2% of ωB97M-V's).", "of_which_eV": {"zero-point": -0.08, "spin–orbit": -0.01}, "dissociation_energy_of_ZrO(OH)⁺_into_these_in_ωB97M-V_eV": 7.12}, {"dissociative ionisation": "e⁻ + ZrO(OH) → Zr(OH) + O⁺ + 2 e⁻", "eV": {"ωB97M-V": 21.31, "PBE0-D3(BJ)": 21.56, "r²SCAN-D4": 21.63, "B2GP-PLYP-D3(BJ)": 21.49, "CCSD(T)": 21.15}, "agreement": "They agree on its sign, and span 0.48 eV (2% of ωB97M-V's).", "of_which_eV": {"zero-point": -0.09, "spin–orbit": -0.04}, "dissociation_energy_of_ZrO(OH)⁺_into_these_in_ωB97M-V_eV": 14.69}, {"dissociative attachment": "e⁻ + ZrO(OH) → Zr(OH)⁻ + O", "eV": {"ωB97M-V": 7.08, "PBE0-D3(BJ)": 7.1, "r²SCAN-D4": 7.33, "B2GP-PLYP-D3(BJ)": 7.47, "CCSD(T)": 7.22}, "agreement": "They agree on its sign, and span 0.39 eV (6% of ωB97M-V's).", "of_which_eV": {"zero-point": -0.13, "spin–orbit": 0.0}, "dissociation_energy_of_ZrO(OH)⁻_into_these_in_ωB97M-V_eV": 8.31}, {"dissociative attachment": "e⁻ + ZrO(OH) → Zr(OH) + O⁻", "eV": {"ωB97M-V": 6.05, "PBE0-D3(BJ)": 6.36, "r²SCAN-D4": 6.45, "B2GP-PLYP-D3(BJ)": 6.47, "CCSD(T)": 6.26}, "agreement": "They agree on its sign, and span 0.42 eV (7% of ωB97M-V's).", "of_which_eV": {"zero-point": -0.09, "spin–orbit": -0.04}, "dissociation_energy_of_ZrO(OH)⁻_into_these_in_ωB97M-V_eV": 7.27}, {"ion pair": "e⁻ + ZrO(OH) → Zr(OH)⁺ + O⁻ + e⁻", "eV": {"ωB97M-V": 12.26, "PBE0-D3(BJ)": 12.35, "r²SCAN-D4": 12.45, "B2GP-PLYP-D3(BJ)": 12.6, "CCSD(T)": 12.61}, "agreement": "They agree on its sign, and span 0.35 eV (3% of ωB97M-V's).", "of_which_eV": {"zero-point": -0.08, "spin–orbit": -0.01}}]}, {"parts": [{"species": "ZrO", "name": "zirconium monoxide", "spins": {"ZrO": "singlet", "ZrO⁺": "doublet", "ZrO⁻": "doublet"}, "in_ωB97M-V_eV": {"adiabatic ionisation energy": 6.68, "adiabatic electron affinity": 1.12}}, {"species": "OH", "name": "hydroxyl radical", "spins": {"OH": "doublet", "OH⁺": "triplet", "OH⁻": "singlet"}, "in_ωB97M-V_eV": {"adiabatic ionisation energy": 12.98, "adiabatic electron affinity": 1.7}}], "thresholds": [{"bond dissociation energy at 0 K": "ZrO(OH) → ZrO + OH", "eV": {"ωB97M-V": 5.1, "PBE0-D3(BJ)": 5.12, "r²SCAN-D4": 5.17, "B2GP-PLYP-D3(BJ)": 5.17, "CCSD(T)": 5.11}, "agreement": "They agree on its sign, and span 0.07 eV (1% of ωB97M-V's).", "of_which_eV": {"zero-point": -0.13, "spin–orbit": -0.01}}, {"dissociative ionisation": "e⁻ + ZrO(OH) → ZrO⁺ + OH + 2 e⁻", "eV": {"ωB97M-V": 11.78, "PBE0-D3(BJ)": 11.83, "r²SCAN-D4": 11.94, "B2GP-PLYP-D3(BJ)": 11.93, "CCSD(T)": 12.0}, "agreement": "They agree on its sign, and span 0.22 eV (2% of ωB97M-V's).", "of_which_eV": {"zero-point": -0.12, "spin–orbit": 0.0}, "dissociation_energy_of_ZrO(OH)⁺_into_these_in_ωB97M-V_eV": 5.17}, {"dissociative ionisation": "e⁻ + ZrO(OH) → ZrO + OH⁺ + 2 e⁻", "eV": {"ωB97M-V": 18.08, "PBE0-D3(BJ)": 18.08, "r²SCAN-D4": 18.16, "B2GP-PLYP-D3(BJ)": 18.1, "CCSD(T)": 18.04}, "agreement": "They agree on its sign, and span 0.12 eV (1% of ωB97M-V's).", "of_which_eV": {"zero-point": -0.17, "spin–orbit": -0.01}, "dissociation_energy_of_ZrO(OH)⁺_into_these_in_ωB97M-V_eV": 11.47}, {"dissociative attachment": "e⁻ + ZrO(OH) → ZrO⁻ + OH", "eV": {"ωB97M-V": 3.98, "PBE0-D3(BJ)": 3.99, "r²SCAN-D4": 4.09, "B2GP-PLYP-D3(BJ)": 4.09, "CCSD(T)": 3.92}, "agreement": "They agree on its sign, and span 0.17 eV (4% of ωB97M-V's).", "of_which_eV": {"zero-point": -0.13, "spin–orbit": -0.01}, "dissociation_energy_of_ZrO(OH)⁻_into_these_in_ωB97M-V_eV": 5.2}, {"dissociative attachment": "e⁻ + ZrO(OH) → ZrO + OH⁻", "eV": {"ωB97M-V": 3.4, "PBE0-D3(BJ)": 3.55, "r²SCAN-D4": 3.55, "B2GP-PLYP-D3(BJ)": 3.43, "CCSD(T)": 3.33}, "agreement": "They agree on its sign, and span 0.22 eV (6% of ωB97M-V's).", "of_which_eV": {"zero-point": -0.12, "spin–orbit": -0.01}, "dissociation_energy_of_ZrO(OH)⁻_into_these_in_ωB97M-V_eV": 4.62}, {"ion pair": "e⁻ + ZrO(OH) → ZrO⁺ + OH⁻ + e⁻", "eV": {"ωB97M-V": 10.08, "PBE0-D3(BJ)": 10.25, "r²SCAN-D4": 10.32, "B2GP-PLYP-D3(BJ)": 10.19, "CCSD(T)": 10.22}, "agreement": "They agree on its sign, and span 0.24 eV (2% of ωB97M-V's).", "of_which_eV": {"zero-point": -0.12, "spin–orbit": 0.0}}]}], "notes": ["In ωB97M-V the lowest dissociative ionisation here is e⁻ + ZrO(OH) → ZrO⁺ + OH + 2 e⁻, at 11.78 eV. It's the lowest in the other methods too.", "In ωB97M-V the lowest dissociative attachment here is e⁻ + ZrO(OH) → ZrO + OH⁻, at 3.40 eV. It's the lowest in the other methods too."]}, "structures": [{"species": "ZrO(OH)", "spin": "doublet", "⟨S²⟩_in_ωB97M-V": 0.75, "starts_relaxed": {"by the learned potential": 24, "by DFT": 5}, "in_ωB97X-D3(BJ)": {"parts": [{"part": "Zr", "count": 1, "Hirshfeld_charge_e": 0.69, "Hirshfeld_spin": 0.99}, {"part": "O", "count": 1, "distances_Å": {"Zr–O": 1.731}, "Hirshfeld_charge_e": -0.48, "Hirshfeld_spin": 0.0}, {"part": "OH", "count": 1, "distances_Å": {"Zr–O": 1.94}, "Hirshfeld_charge_e": -0.21, "Hirshfeld_spin": 0.01}], "angles_degrees": {"O–Zr–O": [110]}, "zero_point_energy_eV": 0.423, "harmonic_wavenumbers_cm⁻¹": "206 489 500 690 989 3949", "atoms_Å": "Zr 0.000 0.000 0.000; O 0.761 1.037 -1.159; O 0.615 -1.824 -0.242; H 1.224 -2.256 -0.842"}}, {"species": "ZrO(OH)⁺", "spin": "singlet", "starts_relaxed": {"by the learned potential": 24, "by DFT": 6}, "in_ωB97X-D3(BJ)": {"parts": [{"part": "Zr", "count": 1, "Hirshfeld_charge_e": 1.45}, {"part": "O", "count": 1, "distances_Å": {"Zr–O": 1.692}, "Hirshfeld_charge_e": -0.36}, {"part": "OH", "count": 1, "distances_Å": {"Zr–O": 1.881}, "Hirshfeld_charge_e": -0.09}], "angles_degrees": {"O–Zr–O": [108]}, "zero_point_energy_eV": 0.44, "harmonic_wavenumbers_cm⁻¹": "239 538 612 783 1063 3867", "atoms_Å": "Zr 0.000 0.000 0.000; O 0.772 1.019 -1.109; O 0.633 -1.751 -0.269; H 1.235 -2.274 -0.810"}}, {"species": "ZrO(OH)⁻", "spin": "singlet", "spins_relaxed": ["singlet", "triplet"], "electronic_energies_of_other_low_spins_over_this_one_eV": {"triplet": {"ωB97M-V": 0.61, "PBE0-D3(BJ)": 0.36, "r²SCAN-D4": 0.2, "B2GP-PLYP-D3(BJ)": 0.59}}, "starts_relaxed": {"by the learned potential": 40, "by DFT": 13}, "in_ωB97X-D3(BJ)": {"parts": [{"part": "Zr", "count": 1, "Hirshfeld_charge_e": -0.14}, {"part": "O", "count": 1, "distances_Å": {"Zr–O": 1.76}, "Hirshfeld_charge_e": -0.57}, {"part": "OH", "count": 1, "distances_Å": {"Zr–O": 1.992}, "Hirshfeld_charge_e": -0.3}], "angles_degrees": {"O–Zr–O": [109]}, "zero_point_energy_eV": 0.405, "harmonic_wavenumbers_cm⁻¹": "180 384 494 606 925 3944", "atoms_Å": "Zr 0.000 0.000 0.000; O 0.807 1.025 -1.182; O 0.606 -1.883 -0.237; H 1.240 -2.173 -0.892"}}], "notes_on_the_results": {"doubts": ["In the reference determinant of B2GP-PLYP-D3(BJ), Zr(OH) is a mixture of spins (⟨S²⟩ is 0.98, against 0.75 for a pure doublet), which makes B2GP-PLYP-D3(BJ) less sure.", "In the reference determinant of B2GP-PLYP-D3(BJ), Zr(OH)⁻ is a mixture of spins (⟨S²⟩ is 2.21, against 2.00 for a pure triplet), which makes B2GP-PLYP-D3(BJ) less sure.", "The methods disagree on the spin of ZrO: the triplet is lower in PBE0-D3(BJ) and r²SCAN-D4, by up to 0.09 eV. The relaxed ZrO is taken as the singlet in every method.", "In ωB97M-V, ZrO is a mixture of spins (⟨S²⟩ is 0.49, against 0.00 for a pure singlet), and no energy is corrected for that."]}, "run_times": ["search over shapes, conformers and spins, with the learned potential OrbMol-v2, 2 runs (2 to 4 atoms): 12 to 20 s each on 4 vCPUs (AMD EPYC).", "ωB97X-D3(BJ) relaxations of a neutral species, with its vibrations, and its single points in four functionals and with spin–orbit coupling, and its ions at that structure, its Hartree–Fock orbitals and its dipole in small fields, in PySCF, 5 runs (1 to 4 atoms): 21 to 275 s each on 4 vCPUs (AMD EPYC, Intel Xeon).", "CCSD(T) in a quadruple-zeta basis, in PySCF, 3 runs (4 atoms): 33 to 182 s each on 8 vCPUs (AMD EPYC).", "search over the ions' shapes, conformers and spins, with the learned potential OrbMol-v2, 2 runs (3 to 4 atoms): 24 to 28 s each on 4 vCPUs (AMD EPYC).", "ωB97X-D3(BJ) relaxations of a cation, with its vibrations, and its single points in four functionals and with spin–orbit coupling, in PySCF, 5 runs (1 to 4 atoms): 7 to 211 s each on 4 vCPUs (AMD EPYC).", "ωB97X-D3(BJ) relaxations of an anion, with its vibrations, and its single points in four functionals and with spin–orbit coupling, in PySCF, 5 runs (1 to 4 atoms): 10 to 504 s each on 4 vCPUs (AMD EPYC).", "CCSD(T) in a quadruple-zeta basis, in PySCF, 12 runs (1 to 3 atoms): 5 to 316 s each on 4 vCPUs (AMD EPYC)."]}